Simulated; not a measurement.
{"formula": "TiVMoMn", "space_group": "P4mm", "property": "Bader charges", "method": {"name": "r²SCAN, with Bader's analysis of the density", "program": "our DFT code", "known_error": "In our tests on over 100 crystals, our DFT code's and VASP's mean charges of an element differed by 0.01 e in the median, and by about 0.3 e at most, in perchlorates, where our DFT code's match a calculation with all the electrons."}, "notes": ["A Bader charge is not an oxidation state: in a salt it's usually smaller, and in an alloy it also counts how the atoms share the space.", "Our own script averages the atoms' charges, and gives any maximum of the density on a bond between two like atoms of a non-metal or metalloid to those atoms.", "Electrons between the atoms, as in an electride, count as an atom's unless the density has a maximum there.", "The remaining notes are on the crystal's structure and ground state.", "r²SCAN can give a metal moments that are too large, or that the real one lacks, and can choose the wrong order."], "values": {"mean_charges_e": {"Ti": 1.05, "V": 0.57, "Mo": -0.99, "Mn": -0.64}, "mean_basin_volumes_Å3": {"Ti": 10.9, "V": 11.8, "Mo": 19.6, "Mn": 16.7}}, "structure": {"cell": {"a": 3.085, "c": 6.191}, "sites": [["Ti", "1a", 0, 0, 0], ["V", "1a", 0, 0, 0.5076], ["Mo", "1b", 0.5, 0.5, 0.7437], ["Mn", "1b", 0.5, 0.5, 0.2652]], "relaxed_in": "r²SCAN", "starting_structure": "a calculated one from the Alexandria database"}, "ground_state": {"method": "r²SCAN", "program": "our DFT code", "energy_above_hull_meV_per_atom": 74, "magnetic_order": "antiferromagnetic"}, "run_times": {"this_property": ["Our DFT code, r²SCAN single point with Bader charges (8 atoms, 1,800 k-points, spin-polarised): 60 s on 16 vCPUs (AMD EPYC)."]}}